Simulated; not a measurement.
{"formula": "Rh2CoGa", "space_group": "Fm-3m", "property": "Bader charges", "method": {"name": "r²SCAN, with Bader's analysis of the density", "program": "our DFT code", "known_error": "In our tests on over 100 crystals, our DFT code's and VASP's mean charges of an element differed by 0.01 e in the median, and by about 0.3 e at most, in perchlorates, where our DFT code's match a calculation with all the electrons."}, "notes": ["A Bader charge is not an oxidation state: in a salt it's usually smaller, and in an alloy it also counts how the atoms share the space.", "Our own script averages the atoms' charges, and gives any maximum of the density on a bond between two like atoms of a non-metal or metalloid to those atoms.", "Electrons between the atoms, as in an electride, count as an atom's unless the density has a maximum there.", "The remaining notes are on the crystal's structure and ground state.", "r²SCAN puts the magnetic metals Cr, Fe and Co too low in energy beside many of their compounds, so one that has been made can seem unstable, most of all where that element is among its competing phases.", "r²SCAN can give a metal moments that are too large, or that the real one lacks, and can choose the wrong order."], "structure": {"cell": {"a": 5.94}, "sites": [["Rh", "8c", 0.25, 0.25, 0.25], ["Co", "4a", 0, 0, 0], ["Ga", "4b", 0.5, 0.5, 0.5]], "relaxed_in": "r²SCAN", "starting_structure": "a calculated one from the Alexandria database"}, "values": {"mean_charges_e": {"Rh": -0.54, "Co": 0.46, "Ga": 0.63}, "mean_basin_volumes_Å3": {"Rh": 15.8, "Co": 10.2, "Ga": 10.7}}, "ground_state": {"method": "r²SCAN", "program": "our DFT code", "energy_above_hull_meV_per_atom": 24, "magnetic_order": "ferromagnetic"}, "run_times": {"this_property": ["Our DFT code, r²SCAN single point with Bader charges (4 atoms, 16×16×16 k-mesh, spin-polarised): 33 s on 4 vCPUs (AMD EPYC)."]}}